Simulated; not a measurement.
{"material": "amorphous SiO₂/largely crystalline HfO₂ with an oxide layer of 75% Ta and 25% B", "family": "dipole layers between amorphous silica and largely crystalline hafnia", "design": {"dopant": "Ta", "codopant": "B", "share": 25}, "added_cations_1e14_per_cm2": {"B": 1.81, "Ta": 5.44}, "method": "Learned potentials made this structure. NEP89 quenched the two films, and PET-MAD relaxed them, and then, with every mass set to 25 u, melted the middle of the stack at 5000 K, held it at 3200 K for 4.5 ps, cooled it to 1400 K in 9 ps and then to 100 K, and relaxed it. r²SCAN at 500 eV (PAW, Γ point, dipole correction) then relaxed it for up to 12 steps, towards 0.12 eV/Å. Atoms tagged 0 stayed where the potentials put them, and those tagged 2 moved as one body. The undoped stacks' and crystalline oxides' values were calculated beforehand in the DFT code, with the same PAW files. A threshold shift is the vacuum step of a blank, which is the same stack with a layer of HfO₂, less this stack's.", "check_against_measurements": "This method missed its check: for six elements, differences between mean shifts were 0.32 V off, where 0.25 was allowed and predicting no change gives 0.44. That supports a large change's direction, and not its size. The other quantities are unchecked.", "limits": "There is no silicon channel, gate metal or fixed charge, and the layer was put at the interface by hand. The potentials have no explicit long-range electrostatics. PET-MAD's energies favour large dipoles more than r²SCAN's do, so it probably exaggerates differences between layers. The slab's free faces can set its gap. The melt's height is fixed by an assumed volume for each oxide, which the added thickness mostly repeats.", "note": "This is one small glass. Its step scatters from glass to glass by 0.6 to 1.2 V, depending on the layer, so only the mean of many is a prediction. A state's shares are as the DFT code divides it among the atoms, and another division would give other shares.", "zero_of_the_shifts": "The blank only adds HfO₂ to HfO₂, which should shift nothing, yet its vacuum step lies 0.26 ± 0.05 V from that of the stack with no layer, for an unknown cause. So the zero of these shifts is unsure by about that much, and those from the blank were mostly more negative than the measured ones. This layer's mean shift is negative from the blank and positive from the stack with no layer, so the calculation doesn't show which way it moves a threshold.", "threshold_shift_of_all_cells_V": {"mean": -0.189, "standard_error": 0.071, "cells": 127, "mean_from_the_stack_with_no_layer": 0.075}, "r2SCAN": {"vacuum_step_hafnia_less_silica_eV": -1.75, "slab_gap_eV": 3.924, "highest_filled_state_shares": {"Si": 0.01, "O": 0.95, "Hf": 0.01, "Ta": 0.02, "B": 0.01}, "lowest_empty_state_shares": {"Si": 0.0, "O": 0.34, "Hf": 0.07, "Ta": 0.58, "B": 0.0}, "threshold_shift_V": 0.206, "largest_force_left_eV_per_angstrom": 0.109, "dopants": {"B": {"effective_coordination_number": 2.97, "oxygen_bond_angstrom": 1.369, "share_of_its_oxygens_on_Si": 0.33, "share_of_its_oxygens_on_Hf": 0.17}, "Ta": {"effective_coordination_number": 4.87, "oxygen_bond_angstrom": 1.935, "share_of_its_oxygens_on_Si": 0.08, "share_of_its_oxygens_on_Hf": 0.54}}, "Si_O_Si_bridges": 45, "oxygens_on_one_Si": 6, "O_O_bonds": 0}, "structure_from_the_learned_potentials": {"cell_angstrom": [10.5, 10.5, 29.0], "elements": "Si O Si Si Si O O O O Si O O Si O O O O O Si O O Si O O Si Si O Si O Si O O O O Si O O Si O Si O O O Si Si O Si Si Si O Si O O O Si O O O O O O O O Si O O O O O Si O O Hf O Hf O O O O O O Hf O O O Hf Hf O Hf O O Hf Hf Hf O O Hf O Hf O O Hf Hf Hf O Hf O O O Hf O O Hf Hf Hf O O O O O O Hf O O Hf O O O O O O O O O O Hf O O Hf Hf O O O O O O O Ta Ta O O Ta O O O O B B O O O Ta O O Ta O O Ta O O", "tags": "00001001110001000001110011011001110110111000011011000011100110111100100022121212221221212222211121112112212222112212212112211122222111111211111111111111111111111111111111", "positions_angstrom": [[8.664, 9.329, 6.012], [10.185, 8.838, 5.952], [7.684, 6.596, 5.866], [7.259, 2.282, 8.292], [8.92, 8.526, 10.932], [2.057, 10.131, 5.934], [5.978, 1.662, 7.498], [2.316, 5.84, 11.048], [4.341, 3.352, 15.363], [2.762, 2.355, 8.871], [9.453, 3.037, 5.019], [3.985, 9.291, 7.409], [4.941, 5.082, 6.039], [10.353, 8.201, 10.226], [10.035, 4.465, 7.268], [1.264, 8.725, 7.997], [8.048, 9.364, 7.533], [1.68, 3.224, 8.065], [7.469, 8.053, 8.332], [7.943, 5.738, 13.616], [3.534, 7.311, 9.153], [1.199, 2.137, 11.533], [6.226, 5.941, 5.522], [8.746, 0.332, 5.402], [5.178, 4.397, 9.013], [3.692, 6.503, 10.564], [8.416, 2.32, 7.176], [9.306, 0.807, 10.216], [4.097, 3.206, 9.146], [5.539, 1.998, 5.952], [4.389, 0.881, 5.682], [10.038, 6.935, 14.516], [7.808, 7.997, 9.888], [8.728, 10.115, 11.146], [3.386, 0.126, 6.723], [2.174, 1.867, 10.276], [0.37, 4.908, 9.687], [2.026, 5.938, 5.886], [3.899, 7.721, 11.647], [3.524, 9.254, 11.169], [6.659, 3.683, 8.936], [6.88, 1.986, 5.029], [7.811, 8.13, 5.264], [4.512, 8.522, 8.71], [0.859, 4.606, 8.182], [10.425, 0.119, 9.226], [6.839, 4.96, 14.494], [1.22, 8.806, 6.376], [0.9, 5.092, 11.215], [4.886, 5.412, 10.277], [9.922, 4.499, 5.639], [8.8, 5.603, 5.243], [1.813, 5.718, 7.487], [5.887, 7.891, 8.191], [9.276, 6.546, 13.165], [6.314, 5.474, 15.991], [8.744, 7.842, 12.361], [4.932, 5.23, 7.642], [3.539, 5.602, 5.42], [2.066, 9.448, 10.466], [3.609, 10.173, 12.492], [0.9, 5.006, 5.122], [4.621, 9.551, 9.984], [0.819, 9.258, 9.451], [10.145, 1.818, 11.162], [4.331, 10.012, 16.036], [4.967, 3.49, 5.728], [1.839, 7.519, 5.633], [10.274, 5.786, 12.134], [8.409, 1.913, 5.605], [7.998, 6.759, 7.48], [3.024, 1.074, 7.966], [6.19, 5.224, 22.455], [7.302, 3.474, 22.165], [4.493, 0.014, 19.956], [10.023, 10.472, 21.967], [3.371, 1.792, 20.195], [7.633, 1.725, 23.979], [3.522, 5.182, 17.018], [4.824, 1.722, 23.931], [10.022, 3.467, 21.963], [3.526, 10.471, 23.554], [3.788, 7.252, 14.99], [2.054, 10.471, 22.162], [7.304, 10.476, 22.166], [9.92, 7.011, 16.491], [0.938, 1.721, 22.444], [5.836, 5.248, 20.367], [0.94, 8.721, 22.447], [2.382, 8.722, 23.977], [2.381, 1.724, 23.97], [8.778, 3.471, 23.552], [0.94, 5.22, 22.445], [9.868, 3.445, 19.764], [8.613, 1.832, 19.971], [3.821, 2.507, 17.9], [6.191, 8.726, 22.453], [5.938, 7.011, 18.361], [7.124, 8.764, 18.754], [1.031, 5.662, 16.387], [4.774, 10.474, 21.971], [4.59, 6.84, 19.904], [9.667, 6.877, 19.866], [8.777, 10.474, 23.554], [7.635, 5.222, 23.981], [9.664, 0.067, 19.824], [10.076, 1.722, 23.924], [4.824, 5.223, 23.93], [2.052, 6.971, 22.163], [6.188, 1.725, 22.454], [6.029, 1.586, 16.573], [2.302, 4.956, 14.507], [3.527, 6.97, 23.555], [3.524, 3.471, 23.554], [7.032, 1.601, 18.379], [10.021, 6.97, 21.963], [4.824, 8.721, 23.927], [0.513, 0.07, 18.216], [2.381, 5.221, 23.976], [3.66, 1.206, 14.242], [5.93, 1.683, 20.22], [8.78, 6.972, 23.555], [7.634, 8.728, 23.981], [8.627, 8.687, 20.136], [4.714, 3.437, 19.783], [0.602, 5.286, 20.264], [4.773, 6.972, 21.97], [10.076, 5.22, 23.92], [4.773, 3.472, 21.972], [2.053, 3.473, 22.159], [10.076, 8.717, 23.923], [2.082, 1.235, 16.536], [5.892, 8.647, 20.368], [8.428, 7.262, 17.98], [5.806, 10.318, 18.459], [2.026, 1.705, 18.61], [8.638, 5.128, 19.49], [7.302, 6.975, 22.171], [1.951, 5.368, 18.318], [7.154, 5.395, 17.916], [3.03, 7.141, 18.55], [0.667, 8.803, 20.273], [6.283, 3.629, 18.43], [2.993, 10.341, 18.579], [1.809, 1.271, 12.739], [0.527, 7.085, 18.357], [3.379, 4.973, 19.741], [0.492, 0.027, 16.129], [3.061, 8.922, 15.377], [1.229, 3.689, 11.924], [3.37, 8.699, 20.306], [9.139, 3.263, 15.869], [8.017, 1.494, 9.504], [8.845, 5.16, 16.591], [1.947, 8.713, 16.859], [7.622, 3.5, 14.792], [3.016, 0.761, 13.163], [1.177, 4.863, 15.254], [0.187, 3.955, 15.001], [8.718, 2.819, 17.661], [9.866, 9.038, 16.275], [4.221, 1.665, 16.104], [1.525, 9.818, 14.631], [8.282, 10.428, 18.298], [4.058, 5.241, 15.23], [0.633, 1.691, 20.258], [9.828, 1.426, 15.614], [2.025, 8.724, 18.899], [5.407, 5.071, 13.766], [0.944, 3.5, 18.367]]}, "structure_after_r2SCAN": {"cell_angstrom": [10.5, 10.5, 29.0], "elements": "Si O Si Si Si O O O O Si O O Si O O O O O Si O O Si O O Si Si O Si O Si O O O O Si O O Si O Si O O O Si Si O Si Si Si O Si O O O Si O O O O O O O O Si O O O O O Si O O Hf O Hf O O O O O O Hf O O O Hf Hf O Hf O O Hf Hf Hf O O Hf O Hf O O Hf Hf Hf O Hf O O O Hf O O Hf Hf Hf O O O O O O Hf O O Hf O O O O O O O O O O Hf O O Hf Hf O O O O O O O Ta Ta O O Ta O O O O B B O O O Ta O O Ta O O Ta O O", "tags": "00001001110001000001110011011001110110111000011011000011100110111100100022121212221221212222211121112112212222112212212112211122222111111211111111111111111111111111111111", "positions_angstrom": [[8.664, 9.329, 6.012], [10.185, 8.838, 5.952], [7.684, 6.596, 5.866], [7.259, 2.282, 8.292], [8.912, 8.51, 10.929], [2.057, 10.131, 5.934], [5.978, 1.662, 7.498], [2.38, 5.737, 10.999], [4.463, 3.243, 15.303], [2.767, 2.357, 8.868], [9.453, 3.037, 5.019], [3.985, 9.291, 7.409], [4.941, 5.082, 6.039], [10.34, 8.196, 10.214], [10.035, 4.465, 7.268], [1.264, 8.725, 7.997], [8.048, 9.364, 7.533], [1.68, 3.224, 8.065], [7.469, 8.053, 8.332], [8.082, 5.64, 13.574], [3.538, 7.302, 9.144], [1.23, 2.098, 11.543], [6.226, 5.941, 5.522], [8.746, 0.332, 5.402], [5.193, 4.39, 9.002], [3.72, 6.468, 10.535], [8.416, 2.32, 7.176], [9.306, 0.793, 10.224], [4.102, 3.207, 9.144], [5.539, 1.998, 5.952], [4.389, 0.881, 5.682], [10.152, 6.883, 14.461], [7.797, 7.975, 9.891], [8.703, 10.096, 11.134], [3.386, 0.126, 6.723], [2.188, 1.852, 10.272], [0.368, 4.887, 9.683], [2.026, 5.938, 5.886], [3.887, 7.672, 11.633], [3.511, 9.202, 11.153], [6.672, 3.684, 8.925], [6.88, 1.986, 5.029], [7.811, 8.13, 5.264], [4.512, 8.522, 8.71], [0.859, 4.606, 8.182], [10.417, 0.111, 9.224], [7.006, 4.832, 14.451], [1.22, 8.806, 6.376], [0.942, 5.048, 11.19], [4.938, 5.411, 10.263], [9.922, 4.499, 5.639], [8.8, 5.603, 5.243], [1.813, 5.718, 7.487], [5.887, 7.891, 8.191], [9.358, 6.523, 13.125], [6.484, 5.363, 15.935], [8.768, 7.819, 12.361], [4.932, 5.23, 7.642], [3.539, 5.602, 5.42], [2.056, 9.426, 10.464], [3.608, 10.077, 12.497], [0.9, 5.006, 5.122], [4.617, 9.533, 9.991], [0.807, 9.251, 9.445], [10.177, 1.747, 11.204], [4.551, 9.905, 16.023], [4.967, 3.49, 5.728], [1.839, 7.519, 5.633], [10.356, 5.811, 12.08], [8.409, 1.913, 5.605], [7.998, 6.759, 7.48], [3.024, 1.074, 7.966], [6.356, 5.102, 22.377], [7.468, 3.352, 22.086], [4.684, -0.101, 19.876], [10.19, 10.35, 21.889], [3.553, 1.682, 20.133], [7.799, 1.603, 23.9], [3.701, 5.069, 16.923], [4.99, 1.6, 23.852], [10.188, 3.345, 21.884], [3.692, 10.349, 23.475], [3.954, 7.165, 14.944], [2.22, 10.349, 22.083], [7.47, 10.354, 22.087], [10.087, 6.894, 16.428], [1.105, 1.599, 22.366], [6.017, 5.134, 20.285], [1.106, 8.599, 22.368], [2.548, 8.6, 23.898], [2.547, 1.602, 23.892], [8.944, 3.35, 23.473], [1.106, 5.098, 22.367], [10.043, 3.326, 19.668], [8.798, 1.714, 19.907], [4.018, 2.392, 17.846], [6.357, 8.604, 22.375], [6.116, 6.894, 18.287], [7.318, 8.647, 18.68], [1.204, 5.565, 16.291], [4.94, 10.352, 21.892], [4.762, 6.728, 19.817], [9.864, 6.758, 19.788], [8.944, 10.352, 23.475], [7.801, 5.101, 23.902], [9.848, -0.053, 19.754], [10.242, 1.6, 23.845], [4.991, 5.101, 23.851], [2.219, 6.849, 22.084], [6.354, 1.603, 22.376], [6.23, 1.499, 16.5], [2.454, 4.87, 14.396], [3.693, 6.849, 23.476], [3.69, 3.349, 23.475], [7.221, 1.485, 18.307], [10.187, 6.848, 21.885], [4.99, 8.599, 23.848], [0.721, -0.076, 18.172], [2.547, 5.099, 23.897], [3.762, 1.05, 14.246], [6.112, 1.567, 20.145], [8.946, 6.85, 23.476], [7.8, 8.606, 23.902], [8.811, 8.564, 20.061], [4.897, 3.325, 19.71], [0.778, 5.173, 20.186], [4.939, 6.85, 21.892], [10.242, 5.098, 23.842], [4.939, 3.35, 21.893], [2.219, 3.351, 22.08], [10.242, 8.595, 23.844], [2.27, 1.109, 16.496], [6.081, 8.529, 20.288], [8.607, 7.134, 17.91], [6.005, 10.208, 18.389], [2.209, 1.589, 18.557], [8.825, 5.011, 19.415], [7.468, 6.853, 22.092], [2.14, 5.262, 18.217], [7.328, 5.278, 17.858], [3.211, 7.029, 18.462], [0.858, 8.67, 20.196], [6.477, 3.509, 18.366], [3.194, 10.24, 18.522], [1.894, 1.272, 12.751], [0.718, 6.98, 18.272], [3.569, 4.862, 19.638], [0.68, -0.108, 16.071], [3.29, 8.878, 15.257], [1.218, 3.652, 11.925], [3.559, 8.58, 20.222], [9.317, 3.146, 15.807], [8.031, 1.509, 9.512], [9.029, 5.031, 16.53], [2.181, 8.655, 16.758], [7.787, 3.378, 14.743], [3.06, 0.683, 13.168], [1.339, 4.763, 15.16], [0.348, 3.852, 14.92], [8.936, 2.72, 17.618], [10.052, 8.918, 16.25], [4.405, 1.561, 16.069], [1.669, 9.715, 14.558], [8.479, 10.317, 18.232], [4.205, 5.144, 15.129], [0.811, 1.568, 20.182], [10.029, 1.313, 15.586], [2.214, 8.622, 18.808], [5.574, 4.923, 13.711], [1.143, 3.388, 18.291]]}, "run_times": ["melt and quench of 2 cells with the learned potential PET-MAD, 64 runs (170 atoms): 2,229 to 7,857 s each on 4 vCPUs (AMD EPYC, Intel Xeon).", "r²SCAN relaxation, 128 runs (170 atoms): 117 to 1,176 s each on 16 vCPUs (AMD EPYC, Intel Xeon).", "HSE06 single point, 4 runs (170 atoms): 427 to 1,407 s each on 16 vCPUs (AMD EPYC, Intel Xeon)."]}